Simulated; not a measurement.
{"formula": "BaMn2Sb2", "space_group": "I4/mmm", "property": "cell", "units": {"volume": "Å³ per atom", "a": "Å", "c": "Å"}, "notes": ["A calculated cell leaves out zero-point and thermal expansion, unless its method names them.", "The starting structure is a calculated one from the Materials Project, with 5 atoms in the primitive cell.", "The ground states with a U are in PBE+U (U = 3.9 eV on Mn).", "Each ground state has the lowest of a few collinear magnetic orders, which needn't be the real crystal's.", "A method without structure_from relaxed the crystal itself. Its time sums all of its runs on this crystal, with any search of magnetic orders. A method with structure_from starts from that ground state, whose runs its time leaves out, and so does one with relaxed_again_from, which then relaxes the crystal by its own method. Runs on elements and free atoms, which many crystals share, are mostly left out too. Machines differ, so like runs' times can differ severalfold. K-points are counted before symmetry."], "caution": "Some of these results are doubtful; see the notes after them.", "calculated": {"the local density approximation": [{"method": "LDA", "program": "our DFT code", "values": {"volume": 23.91, "a": 4.215, "c": 13.457}, "magnetic_order": "antiferromagnetic", "vCPU_hours": 0.86, "longest_run": "Our DFT code, LDA single point with band energies (5 atoms, 800 k-points, bands at 172 k-points, spin-polarised): 42 s on 4 vCPUs (Intel Xeon)"}], "GGAs": [{"method": "AM05", "program": "VASP 6.6.1", "values": {"volume": 25.42, "a": 4.309, "c": 13.691}, "magnetic_order": "antiferromagnetic"}, {"method": "BLYP", "program": "our DFT code", "values": {"volume": 29.16, "a": 4.464, "c": 14.631}, "magnetic_order": "antiferromagnetic", "vCPU_hours": 0.56, "longest_run": "Our DFT code, BLYP single point (5 atoms, 800 k-points, spin-polarised): 28 s on 4 vCPUs (Intel Xeon)"}, {"method": "PBE", "program": "our DFT code", "values": {"volume": 27.1, "a": 4.381, "c": 14.12}, "magnetic_order": "antiferromagnetic", "vCPU_hours": 0.72, "longest_run": "Our DFT code, PBE relaxation (5 atoms, 800 k-points, spin-polarised, 5 steps): 52 s on 16 vCPUs (Intel Xeon)"}, {"method": "PBEsol", "program": "our DFT code", "values": {"volume": 25.27, "a": 4.294, "c": 13.706}, "magnetic_order": "antiferromagnetic", "vCPU_hours": 0.55, "longest_run": "Our DFT code, PBEsol single point with band energies (5 atoms, 800 k-points, bands at 173 k-points, spin-polarised): 52 s on 4 vCPUs (Intel Xeon)"}, {"method": "revPBE", "program": "our DFT code", "values": {"volume": 28.15, "a": 4.432, "c": 14.329}, "magnetic_order": "antiferromagnetic", "vCPU_hours": 0.51, "longest_run": "Our DFT code, revPBE single point with band energies (5 atoms, 288 k-points, bands at 87 k-points, spin-polarised): 37 s on 4 vCPUs (Intel Xeon)"}, {"method": "RPBE", "program": "our DFT code", "values": {"volume": 28.53, "a": 4.451, "c": 14.402}, "magnetic_order": "antiferromagnetic", "vCPU_hours": 0.46, "longest_run": "Our DFT code, RPBE relaxation (5 atoms, 147 k-points, spin-polarised, 6 steps): 24 s on 4 vCPUs (Intel Xeon)"}], "GGAs with dispersion forces": [{"method": "BEEF-vdW", "program": "VASP 6.6.1", "values": {"volume": 28.34, "a": 4.437, "c": 14.396}, "magnetic_order": "antiferromagnetic"}, {"method": "optB86b-vdW", "program": "VASP 6.6.1", "values": {"volume": 26.21, "a": 4.331, "c": 13.971}, "magnetic_order": "antiferromagnetic"}, {"method": "optB88-vdW", "program": "VASP 6.6.1", "values": {"volume": 26.81, "a": 4.355, "c": 14.136}, "magnetic_order": "antiferromagnetic"}, {"method": "PBE+D3", "program": "our DFT code", "caution": "Some of these results are doubtful; see the notes after them.", "values": {"volume": 26.03, "a": 4.32, "c": 13.944}, "magnetic_order": "antiferromagnetic", "vCPU_hours": 0.55, "longest_run": "Our DFT code, PBE+D3 single point with band energies (5 atoms, 800 k-points, bands at 173 k-points, spin-polarised): 73 s on 4 vCPUs (Intel Xeon)"}, {"method": "rev-vdW-DF2", "program": "VASP 6.6.1", "values": {"volume": 26.31, "a": 4.336, "c": 13.994}, "magnetic_order": "antiferromagnetic"}, {"method": "revPBE+D3", "program": "our DFT code", "caution": "Some of these results are doubtful; see the notes after them.", "values": {"volume": 25.98, "a": 4.307, "c": 14.008}, "magnetic_order": "antiferromagnetic", "vCPU_hours": 0.48, "longest_run": "Our DFT code, revPBE+D3 relaxation (5 atoms, 288 k-points, spin-polarised, 6 steps): 27 s on 4 vCPUs (AMD EPYC)"}, {"method": "rVV10", "program": "VASP 6.6.1", "values": {"volume": 27.29, "a": 4.367, "c": 14.309}, "magnetic_order": "antiferromagnetic"}, {"method": "vdW-DF-cx", "program": "VASP 6.6.1", "values": {"volume": 25.71, "a": 4.314, "c": 13.813}, "magnetic_order": "antiferromagnetic"}, {"method": "vdW-DF2", "program": "VASP 6.6.1", "values": {"volume": 29.8, "a": 4.486, "c": 14.804}, "magnetic_order": "antiferromagnetic"}, {"method": "vdW-DF3-opt2", "program": "VASP 6.6.1", "values": {"volume": 26.05, "a": 4.326, "c": 13.917}, "magnetic_order": "antiferromagnetic"}], "meta-GGAs": [{"method": "LAK", "program": "VASP 6.6.1", "values": {"volume": 29.93, "a": 4.497, "c": 14.8}, "magnetic_order": "antiferromagnetic"}, {"method": "MS2", "program": "VASP 6.6.1", "values": {"volume": 26.97, "a": 4.391, "c": 13.986}, "magnetic_order": "antiferromagnetic"}, {"method": "r²SCAN", "program": "our DFT code", "values": {"volume": 28.17, "a": 4.424, "c": 14.398}, "magnetic_order": "antiferromagnetic", "vCPU_hours": 0.47, "longest_run": "Our DFT code, r²SCAN single point with band energies (5 atoms, 288 k-points, bands at 27 k-points, spin-polarised): 35 s on 4 vCPUs (Intel Xeon)"}, {"method": "r²SCAN", "program": "VASP 6.6.1", "values": {"volume": 28.21, "a": 4.428, "c": 14.391}, "magnetic_order": "antiferromagnetic"}, {"method": "r²SCAN+D3", "program": "our DFT code", "caution": "Some of these results are doubtful; see the notes after them.", "values": {"volume": 27.41, "a": 4.386, "c": 14.247}, "magnetic_order": "antiferromagnetic", "vCPU_hours": 0.46, "longest_run": "Our DFT code, r²SCAN+D3 relaxation (5 atoms, 256 k-points, spin-polarised, 7 steps): 39 s on 4 vCPUs (Intel Xeon)"}, {"method": "r²SCAN+D4", "program": "our DFT code", "values": {"volume": 27.72, "a": 4.401, "c": 14.309}, "magnetic_order": "antiferromagnetic", "vCPU_hours": 0.48, "longest_run": "Our DFT code, r²SCAN+D4 relaxation (5 atoms, 256 k-points, spin-polarised, 7 steps): 35 s on 4 vCPUs (Intel Xeon)"}, {"method": "r²SCAN+rVV10", "program": "our DFT code", "values": {"volume": 27.58, "a": 4.396, "c": 14.269}, "magnetic_order": "antiferromagnetic", "vCPU_hours": 0.42, "H100_GPU_hours": 0.00079, "longest_run": "Our DFT code, r²SCAN+rVV10 relaxation (5 atoms, 256 k-points, spin-polarised, 7 steps): 52 s on 4 vCPUs (AMD EPYC 7R13)"}, {"method": "SCAN", "program": "VASP 6.6.1", "values": {"volume": 27.6, "a": 4.409, "c": 14.197}, "magnetic_order": "antiferromagnetic"}], "functionals with a Hubbard U": [{"method": "PBE+U", "program": "our DFT code", "values": {"volume": 29.88, "a": 4.513, "c": 14.67}, "magnetic_order": "antiferromagnetic", "vCPU_hours": 0.38, "longest_run": "Our DFT code, PBE+U single point with band energies (5 atoms, 243 k-points, bands at 88 k-points, spin-polarised): 35 s on 4 vCPUs (Intel Xeon)"}], "hybrid functionals": [{"method": "B3LYP", "program": "our DFT code", "values": {"volume": 30.27, "a": 4.515, "c": 14.853}, "magnetic_order": "antiferromagnetic", "vCPU_hours": 3.5, "longest_run": "Our DFT code, B3LYP relaxation (5 atoms, 75 k-points, spin-polarised, 5 steps): 3.5 min on 16 vCPUs (AMD EPYC)"}, {"method": "HSE06", "program": "our DFT code", "values": {"volume": 28.89, "a": 4.469, "c": 14.467}, "magnetic_order": "antiferromagnetic", "vCPU_hours": 3.4, "longest_run": "Our DFT code, HSE06 relaxation (5 atoms, 75 k-points, spin-polarised, 5 steps): 4.1 min on 16 vCPUs (AMD EPYC)"}, {"method": "HSE06+D3", "program": "our DFT code", "caution": "Some of these results are doubtful; see the notes after them.", "values": {"volume": 26.63, "a": 4.356, "c": 14.039}, "magnetic_order": "antiferromagnetic", "vCPU_hours": 3.5, "H100_GPU_hours": 0.00079, "longest_run": "Our DFT code, HSE06+D3 relaxation (5 atoms, 75 k-points, spin-polarised, 6 steps): 3.8 min on 16 vCPUs (Intel Xeon)"}, {"method": "HSEsol", "program": "our DFT code", "values": {"volume": 27.8, "a": 4.411, "c": 14.285}, "magnetic_order": "antiferromagnetic", "vCPU_hours": 4.6, "longest_run": "Our DFT code, HSEsol relaxation (5 atoms, 75 k-points, spin-polarised, 5 steps): 6.1 min on 16 vCPUs (Intel Xeon)"}, {"method": "PBE0", "program": "our DFT code", "values": {"volume": 28.9, "a": 4.465, "c": 14.495}, "magnetic_order": "antiferromagnetic", "vCPU_hours": 4.8, "longest_run": "Our DFT code, PBE0 relaxation (5 atoms, 75 k-points, spin-polarised, 5 steps): 5.3 min on 16 vCPUs (AMD EPYC)"}, {"method": "r²SCAN0", "program": "our DFT code", "values": {"volume": 29.32, "a": 4.478, "c": 14.619}, "magnetic_order": "antiferromagnetic", "vCPU_hours": 3.6, "longest_run": "Our DFT code, r²SCAN0 relaxation (5 atoms, 75 k-points, spin-polarised, 5 steps): 5.6 min on 16 vCPUs (Intel Xeon)"}, {"method": "r²SCANh", "program": "our DFT code", "values": {"volume": 28.75, "a": 4.452, "c": 14.504}, "magnetic_order": "antiferromagnetic", "vCPU_hours": 3.3, "longest_run": "Our DFT code, r²SCANh relaxation (5 atoms, 75 k-points, spin-polarised, 5 steps): 3.0 min on 16 vCPUs (AMD EPYC)"}]}, "without_a_value": [{"methods": ["OFR2 in VASP"], "why": "Our set-up doesn't run it."}], "notes_on_the_results": {"notes_on_several_methods": [{"methods": ["PBE+D3", "revPBE+D3", "r²SCAN+D3", "HSE06+D3"], "note": "D3's coefficients change steeply with this crystal's size, which may have given it a false cell, energy, modulus or magnetic order."}]}}